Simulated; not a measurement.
{"formula": "Rb2Au2PaTe4", "space_group": "C2/m", "property": "orbital make-up of the electronic states", "method": {"name": "r²SCAN+rVV10, with Löwdin's projections of the states", "program": "our DFT code", "known_error": "In our tests on 61 crystals, our DFT code and VASP agreed within 0.05 eV on a centre and 1 point on a share nine times in ten, but another choice of orbitals often changes a share by 10 to 60% of itself, and typically moves a centre by 0.1 eV, or by 0.3 for an early metal's d and 0.7 for a metal's p."}, "notes": ["Our DFT code projects the states on free atoms' orbitals, made orthogonal by Löwdin's method, and our own script averages over energy, so counts and shares are approximate.", "A shell's centre is the mean energy of the middle 80% of its filled states, over all its element's atoms, and its marks are the means around their 10% and 90% points. Its count includes its share of the bonds, so a formally empty shell has one too.", "Energies are from the valence-band top, and states are counted down to −12 eV, or −17 for Rb 4p, Pa 6d, Te 5s and Te 5p. A shell may have gaps between its marks, so its centre is a mean and needn't be a level. Weight in a distant band can pull a mark far out, and the centre too.", "In reality the 5f states of Pa are much changed by spin–orbit coupling and by correlation, which are left out, so their figures are only a rough guide.", "The shares of the highest filled and the lowest empty state are means over any states that are degenerate with them. Those within 0.3 eV can differ, since a flatter band nearby can outweigh that state.", "The rest of the states lies in shells that aren't named, such as most elements' outer s, or in no orbital, as between the atoms. Most metals' empty p shells aren't projected on, so their neighbours' counts and shares take in part of that weight.", "The d shell of Pa is wide enough to take in part of the neighbours' states, so its weight in the filled states can be too high.", "These states are calculated without spin–orbit coupling, which would split Au 5d, Rb 4p and Te 5p.", "The remaining notes are on the crystal's structure and ground state.", "Few compounds of Pa have been made, so a missing competing phase is likelier than usual.", "A partly filled 5f shell has several states in r²SCAN, and a calculation can end in one that is up to 0.1 eV per atom above the lowest, with another gap and another ranking of the magnetic orders.", "Spin–orbit coupling, which is left out, splits the 5f bands of protactinium, and may change the band gap markedly.", "With moments on an open 5f shell, the gap in r²SCAN+rVV10 was typically one to two thirds of HSE06's in our tests, both without spin–orbit coupling, which may narrow them.", "r²SCAN+rVV10 can choose the wrong magnetic order, or give one to a crystal that really has none."], "caution": "The crystal's structure or ground state is in some doubt; see the notes after the results.", "structure": {"cell": {"a": 17.81, "b": 4.586, "c": 8.172, "beta": 112.03}, "sites": [["Rb", "4i", 0.1422, 0, 0.5966], ["Au", "4i", 0.3682, 0, 0.78], ["Pa", "2a", 0, 0, 0], ["Te", "4i", 0.1936, 0, 0.1526], ["Te", "4i", 0.4841, 0, 0.2472]], "relaxed_in": "r²SCAN+rVV10", "starting_structure": "a calculated one from the Alexandria database"}, "values": {"filled_shells": {"Rb 4p": {"electrons_per_atom": 6.0, "centre_eV": -11.89, "lower_mark_eV": -12.1, "upper_mark_eV": -11.5}, "Au 5d": {"electrons_per_atom": 9.7, "centre_eV": -4.59, "lower_mark_eV": -5.5, "upper_mark_eV": -2.6}, "Pa 6d": {"electrons_per_atom": 2.7, "centre_eV": null, "lower_mark_eV": null, "upper_mark_eV": -1.5}, "Pa 5f": {"electrons_per_atom": 1.9, "centre_eV": -0.8, "lower_mark_eV": -3.3, "upper_mark_eV": 0.0}, "Te 5s": {"electrons_per_atom": 1.8, "centre_eV": -11.37, "lower_mark_eV": -12.1, "upper_mark_eV": -8.2}, "Te 5p": {"electrons_per_atom": 4.6, "centre_eV": -2.69, "lower_mark_eV": -5.3, "upper_mark_eV": -1.2}}, "shares_within_0.3_eV_of_the_valence_band_top_percent": {"Pa 5f": 94, "Te 5p": 2, "Au 5d": 2, "the rest": 1}, "shares_within_0.3_eV_of_the_conduction_band_bottom_percent": {"Pa 5f": 71, "Pa 6d": 16, "Te 5p": 7, "Au 5d": 1, "Te 5s": 1, "the rest": 5}, "shares_of_the_highest_filled_state_percent": {"Pa 5f": 95, "Te 5p": 2, "Au 5d": 2}, "shares_of_the_lowest_empty_state_percent": {"Pa 5f": 86, "Te 5p": 4, "Pa 6d": 4, "Au 5d": 1, "Te 5s": 1, "the rest": 5}}, "ground_state": {"method": "r²SCAN+rVV10", "program": "our DFT code", "energy_above_hull_meV_per_atom": 23, "magnetic_order": "antiferromagnetic", "kind_of_order_is_decided_in_this_method": false}, "notes_on_the_results": {"notes": ["Part of Pa 6d lies far down, among the s bands, which pull its lower mark down to −10.6 eV, and can pull its centre too, which comes out at −3.95 eV, so neither is given as a value.", "The highest energy at which Rb 4p holds most of the states is −11.53 eV, with no empty range between that and the next filled states.", "The remaining notes are on the crystal's structure and ground state.", "The ground state's moments on protactinium are the spins alone, without the orbital moments that spin–orbit coupling brings. The real moments on protactinium, and their order, may be quite different, or they may vanish.", "The magnetic order is undecided, since the lowest states are too close to rank with confidence."]}, "run_times": {"this_property": ["Our DFT code, r²SCAN+rVV10 single point with density of states (18 atoms, 7×7×7 k-mesh, 13×13×13 k-mesh for the density of states, spin-polarised): 30 min on 16 vCPUs (Intel Xeon)."]}}